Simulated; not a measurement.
{"formula": "BaCoSn", "space_group": "P4/nmm", "property": "magnetic moments under pressure", "method": {"name": "r²SCAN+rVV10, from cells of slightly less and more volume with the shape and atoms relaxed, at 0 K", "program": "dft", "known_error": "In our tests of r²SCAN on three strongly magnetic metals, the net moment's fall with pressure was within 12% of the measured one in two of them, but three times too small in YFe₂, and in 29 crystals whose d ln m/d ln V was 1 or more, another meta-GGA found no magnetic order in half, and typically differed by a factor of two in the rest."}, "notes": ["The values leave out spin–orbit coupling.", "The remaining notes are on the crystal's structure and ground state.", "r²SCAN+rVV10 can give a metal moments that are too large, or that the real one lacks, and can choose the wrong order."], "caution": "The crystal's structure or ground state is in some doubt; see the notes after the results.", "values": {"log_moment_slope_with_log_volume": 0.42, "hydrostatic_bulk_modulus_GPa": 36.0}, "structure": {"origin_choice": 2, "cell": {"a": 4.726, "c": 7.525}, "sites": [["Ba", "2c", 0.25, 0.25, 0.3215], ["Co", "2a", 0.75, 0.25, 0], ["Sn", "2c", 0.25, 0.25, 0.8357]], "relaxed_in": "r²SCAN+rVV10", "starting_structure": "a guess, made by putting other elements into a known structure and scaling its cell"}, "ground_state": {"method": "r²SCAN+rVV10", "program": "dft", "energy_above_hull_meV_per_atom": 304, "magnetic_order": "antiferromagnetic"}, "notes_on_the_results": {"notes": ["With 2% less and more volume (steps of 0.02 in ln V), and the shape and atoms relaxed, in the same magnetic order, the pressure changes by +0.76 and −0.68 GPa, which is a bulk modulus of 36.0 GPa. Each 1% of volume changes a by 0.26% and c by 0.48%.", "The integral of the spin density's size, which is 0.70 μB per atom, changes by −0.87% when squeezed and by +0.79% when stretched, so d ln m/d ln V is 0.42.", "The remaining notes are on the crystal's structure and ground state.", "The crystal's relaxation moved far from the starting structure.", "The crystal's strongest bonds, judged by their lengths, formed layers before its relaxation, and now form a three-dimensional network.", "In its magnetic order, a distortion strains the crystal by up to 0.5% and shifts atoms by up to 0.09 Å, which is averaged out in the structure that is given."]}, "run_times": {"this_property": ["r²SCAN+rVV10 relaxation in a fixed cell, 9 runs (12 atoms, 256 k-points, spin-polarised): from 30 s (1 step) to 2.1 min (4 steps) on 16 vCPUs, summing to 9.5 min."]}}